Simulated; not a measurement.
{"material": "amorphous Nd₀.₆Si₀.₄O₁.₇ on 4H-SiC", "family": "amorphous insulators on GaN and silicon carbide", "design": {"channel": "4H-SiC", "host": "Nd", "guest": "Si", "share": 0.4, "nitrogen": 0}, "what": "one periodic stack of amorphous Nd₀.₆Si₀.₄O₁.₇ and 4H-SiC(0001), with two interfaces", "formula": "Nd22C120H24O75Si135", "method": "Quenched from the melt with the learned potential PET-MAD, and partly relaxed in r²SCAN (our DFT code) with the channel's inner planes held. The barriers use this stack's line-up, HSE06 edges for the channel, and dielectric-dependent PBE0 edges for the vibrating glass. The channel is two mirrored halves, whose backs are capped with hydrogen and face each other across a gap.", "check_against_measurements": {"summary": "Barriers for holes were compared with 18 photoemission values from three groups, mostly of simple oxides on GaN. A change of insulator within one group's values was 0.63 eV off, against 1.03 eV for predicting no change, but among the metal oxides alone it was hardly better than predicting no change. Barriers for electrons failed the same check (1.6 eV off, no better than no change), and oxynitrides, the interface's own dipole and the other properties are unchecked.", "properties": {"barrier for holes": {"bar": "missed, with an error in a change of 0.63 eV, where 0.5 was allowed and predicting no change gives 1.03", "least_change_taken_as_resolved": "0.65 eV"}}, "failed": {"barrier for electrons": "an error in a change of 1.63 eV, against a bar of 0.50 and 1.60 for predicting no change"}}, "known_limit": "Against 12 measured cases on GaN and SiC, ten of this method's conduction edges were within about 0.8 eV, as often high as low. MgO's was about 3 eV too low, and that of an oxide of Al and Ti 1.5 eV too high. So a change in the barrier for electrons between insulators was no better than predicting none. Where our DFT code holds a lanthanide's 4f shell in the core, it uses pslibrary's PAW files with an added f projector. That projector was set by agreement with VASP, so a repeat in VASP isn't wholly independent.", "caveats": ["The learned potential treated Nd as La. DFT has Nd with its 4f shell in the core, so the edges leave out any 4f levels.", "By our own rule, a cell is partly crystallised if its cations' strongest Bragg peak is over half a perfect crystal's. Glassy ones have 0.15 to 0.4 of it, and some lie between.", "The hybrid's gaps of these glasses can miss those of real films by about 2 eV either way. Silica's is 9.9 eV against a measured 8.9 (Afanas'ev and Stesmans, 2000), and MgO's barriers on GaN are 2.3 eV for holes and 0.1 for electrons, against a measured 1.2 and 2.8 (Supardan and colleagues, 2019)."], "quench_ps": 13.8, "partly_crystallised": false, "strongest_bragg_peak_of_the_cations": 0.238, "barriers_ev": {"electrons": 2.39, "holes": 0.996}, "r2scan_gap_at_one_k_point_ev": 1.963, "largest_force_left_ev_angstrom": 0.08, "structure_from_learned_potential": {"lattice_angstrom": [[9.228, 5.328, 0.0], [-9.228, 5.328, 0.0], [0.0, 0.0, 46.421]], "sites_fractional": [["Si", 0.9976, 0.4986, 0.5909], ["Si", 0.1677, 0.8368, 0.5925], ["Si", 0.9937, 0.0022, 0.5919], ["Si", 0.1668, 0.3342, 0.5917], ["Si", 0.3313, 0.6667, 0.5884], ["Si", 0.3356, 0.1689, 0.5898], ["Si", 0.5024, 0.4991, 0.5902], ["Si", 0.6643, 0.8293, 0.5878], ["Si", 0.5018, 0.9947, 0.5921], ["Si", 0.6655, 0.3351, 0.59], ["Si", 0.8315, 0.6638, 0.5911], ["Si", 0.8333, 0.1685, 0.5886], ["C", 0.1647, 0.6683, 0.5771], ["C", 0.3363, 0.9994, 0.5779], ["C", 0.1635, 0.1657, 0.5778], ["C", 0.334, 0.4992, 0.5778], ["C", 0.4985, 0.8317, 0.5758], ["C", 0.5006, 0.3346, 0.5756], ["C", 0.6672, 0.6648, 0.576], ["C", 0.8308, 0.9995, 0.5759], ["C", 0.664, 0.1661, 0.5778], ["C", 0.8329, 0.5001, 0.5764], ["C", 0.9981, 0.8351, 0.5792], ["C", 0.0019, 0.3343, 0.5766], ["Si", 0.1665, 0.6673, 0.5363], ["Si", 0.3342, 0.9996, 0.5368], ["Si", 0.1655, 0.1664, 0.5366], ["Si", 0.3334, 0.4997, 0.5363], ["Si", 0.4991, 0.8331, 0.5355], ["Si", 0.5003, 0.3337, 0.5357], ["Si", 0.667, 0.6658, 0.5357], ["Si", 0.8336, 0.0, 0.5356], ["Si", 0.6654, 0.1665, 0.5364], ["Si", 0.8332, 0.5002, 0.5361], ["Si", 0.9996, 0.8338, 0.5371], ["Si", 0.0007, 0.3336, 0.5361], ["C", 0.1667, 0.5, 0.5227], ["C", 0.3333, 0.8333, 0.5227], ["C", 0.1667, 1.0, 0.5227], ["C", 0.3333, 0.3333, 0.5227], ["C", 0.5, 0.6667, 0.5227], ["C", 0.5, 0.1667, 0.5227], ["C", 0.6667, 0.5, 0.5227], ["C", 0.8333, 0.8333, 0.5227], ["C", 0.6667, 1.0, 0.5227], ["C", 0.8333, 0.3333, 0.5227], ["C", 0.0, 0.6667, 0.5227], ["C", 0.0, 0.1667, 0.5227], ["Si", 0.1667, 0.5, 0.4819], ["Si", 0.3333, 0.8333, 0.4819], ["Si", 0.1667, 1.0, 0.4819], ["Si", 0.3333, 0.3333, 0.4819], ["Si", 0.5, 0.6667, 0.4819], ["Si", 0.5, 0.1667, 0.4819], ["Si", 0.6667, 0.5, 0.4819], ["Si", 0.8333, 0.8333, 0.4819], ["Si", 0.6667, 1.0, 0.4819], ["Si", 0.8333, 0.3333, 0.4819], ["Si", 0.0, 0.6667, 0.4819], ["Si", 0.0, 0.1667, 0.4819], ["C", 0.1667, 0.6667, 0.4683], ["C", 0.3333, 0.0, 0.4683], ["C", 0.1667, 0.1667, 0.4683], ["C", 0.3333, 0.5, 0.4683], ["C", 0.5, 0.8333, 0.4683], ["C", 0.5, 0.3333, 0.4683], ["C", 0.6667, 0.6667, 0.4683], ["C", 0.8333, 0.0, 0.4683], ["C", 0.6667, 0.1667, 0.4683], ["C", 0.8333, 0.5, 0.4683], ["C", 0.0, 0.8333, 0.4683], ["C", 0.0, 0.3333, 0.4683], ["Si", 0.1667, 0.6667, 0.4276], ["Si", 0.3333, 0.0, 0.4276], ["Si", 0.1667, 0.1667, 0.4276], ["Si", 0.3333, 0.5, 0.4276], ["Si", 0.5, 0.8333, 0.4276], ["Si", 0.5, 0.3333, 0.4276], ["Si", 0.6667, 0.6667, 0.4276], ["Si", 0.8333, 0.0, 0.4276], ["Si", 0.6667, 0.1667, 0.4276], ["Si", 0.8333, 0.5, 0.4276], ["Si", 0.0, 0.8333, 0.4276], ["Si", 0.0, 0.3333, 0.4276], ["C", 1.0, 0.5, 0.4142], ["C", 0.1667, 0.8333, 0.4142], ["C", 0.0, 0.0, 0.4142], ["C", 0.1667, 0.3333, 0.4142], ["C", 0.3333, 0.6667, 0.4142], ["C", 0.3333, 0.1667, 0.4142], ["C", 0.5, 0.5, 0.4142], ["C", 0.6667, 0.8333, 0.4142], ["C", 0.5, 1.0, 0.4142], ["C", 0.6667, 0.3333, 0.4142], ["C", 0.8333, 0.6667, 0.4142], ["C", 0.8333, 0.1667, 0.4142], ["Si", 1.0, 0.5, 0.3734], ["Si", 0.1667, 0.8333, 0.3734], ["Si", 0.0, 0.0, 0.3734], ["Si", 0.1667, 0.3333, 0.3734], ["Si", 0.3333, 0.6667, 0.3734], ["Si", 0.3333, 0.1667, 0.3734], ["Si", 0.5, 0.5, 0.3734], ["Si", 0.6667, 0.8333, 0.3734], ["Si", 0.5, 1.0, 0.3734], ["Si", 0.6667, 0.3333, 0.3734], ["Si", 0.8333, 0.6667, 0.3734], ["Si", 0.8333, 0.1667, 0.3734], ["C", 0.1667, 0.6667, 0.3598], ["C", 0.3333, 0.0, 0.3598], ["C", 0.1667, 0.1667, 0.3598], ["C", 0.3333, 0.5, 0.3598], ["C", 0.5, 0.8333, 0.3598], ["C", 0.5, 0.3333, 0.3598], ["C", 0.6667, 0.6667, 0.3598], ["C", 0.8333, 0.0, 0.3598], ["C", 0.6667, 0.1667, 0.3598], ["C", 0.8333, 0.5, 0.3598], ["C", 0.0, 0.8333, 0.3598], ["C", 0.0, 0.3333, 0.3598], ["H", 0.1667, 0.6667, 0.3367], ["H", 0.3333, 0.0, 0.3367], ["H", 0.1667, 0.1667, 0.3367], ["H", 0.3333, 0.5, 0.3367], ["H", 0.5, 0.8333, 0.3367], ["H", 0.5, 0.3333, 0.3367], ["H", 0.6667, 0.6667, 0.3367], ["H", 0.8333, 0.0, 0.3367], ["H", 0.6667, 0.1667, 0.3367], ["H", 0.8333, 0.5, 0.3367], ["H", 0.0, 0.8333, 0.3367], ["H", 0.0, 0.3333, 0.3367], ["Si", 0.9994, 0.5019, 0.9985], ["Si", 0.166, 0.8369, 0.0014], ["Si", 0.0008, 0.0051, 0.0032], ["Si", 0.1685, 0.3383, 0.0], ["Si", 0.3367, 0.6738, 0.002], ["Si", 0.3337, 0.1664, 0.9997], ["Si", 0.4953, 0.4951, 0.9995], ["Si", 0.6672, 0.8359, 0.0016], ["Si", 0.5025, 0.0052, 0.002], ["Si", 0.6663, 0.3378, 0.9987], ["Si", 0.8362, 0.6716, 0.0006], ["Si", 0.8365, 0.1717, 0.9981], ["C", 0.1667, 0.6692, 0.0129], ["C", 0.3336, 0.0007, 0.0139], ["C", 0.1689, 0.172, 0.0137], ["C", 0.3345, 0.5043, 0.0132], ["C", 0.5027, 0.8377, 0.0151], ["C", 0.4991, 0.3338, 0.0134], ["C", 0.665, 0.6655, 0.012], ["C", 0.8324, 0.0031, 0.0136], ["C", 0.6697, 0.172, 0.0128], ["C", 0.8344, 0.5039, 0.0127], ["C", 0.0004, 0.8363, 0.015], ["C", 0.0018, 0.3369, 0.0128], ["Si", 0.1662, 0.6668, 0.0543], ["Si", 0.3334, 0.0002, 0.0547], ["Si", 0.1673, 0.1681, 0.0545], ["Si", 0.3334, 0.5003, 0.0544], ["Si", 0.5005, 0.8342, 0.0553], ["Si", 0.5, 0.3334, 0.0541], ["Si", 0.6661, 0.6657, 0.0541], ["Si", 0.8328, 0.001, 0.0546], ["Si", 0.6676, 0.1681, 0.0539], ["Si", 0.8335, 0.5005, 0.0539], ["Si", 0.0, 0.8334, 0.0552], ["Si", 0.0001, 0.3338, 0.0538], ["C", 0.1667, 0.5, 0.0677], ["C", 0.3333, 0.8333, 0.0677], ["C", 0.1667, 1.0, 0.0677], ["C", 0.3333, 0.3333, 0.0677], ["C", 0.5, 0.6667, 0.0677], ["C", 0.5, 0.1667, 0.0677], ["C", 0.6667, 0.5, 0.0677], ["C", 0.8333, 0.8333, 0.0677], ["C", 0.6667, 1.0, 0.0677], ["C", 0.8333, 0.3333, 0.0677], ["C", 0.0, 0.6667, 0.0677], ["C", 0.0, 0.1667, 0.0677], ["Si", 0.1667, 0.5, 0.1085], ["Si", 0.3333, 0.8333, 0.1085], ["Si", 0.1667, 1.0, 0.1085], ["Si", 0.3333, 0.3333, 0.1085], ["Si", 0.5, 0.6667, 0.1085], ["Si", 0.5, 0.1667, 0.1085], ["Si", 0.6667, 0.5, 0.1085], ["Si", 0.8333, 0.8333, 0.1085], ["Si", 0.6667, 1.0, 0.1085], ["Si", 0.8333, 0.3333, 0.1085], ["Si", 0.0, 0.6667, 0.1085], ["Si", 0.0, 0.1667, 0.1085], ["C", 0.1667, 0.6667, 0.1221], ["C", 0.3333, 0.0, 0.1221], ["C", 0.1667, 0.1667, 0.1221], ["C", 0.3333, 0.5, 0.1221], ["C", 0.5, 0.8333, 0.1221], ["C", 0.5, 0.3333, 0.1221], ["C", 0.6667, 0.6667, 0.1221], ["C", 0.8333, 0.0, 0.1221], ["C", 0.6667, 0.1667, 0.1221], ["C", 0.8333, 0.5, 0.1221], ["C", 0.0, 0.8333, 0.1221], ["C", 0.0, 0.3333, 0.1221], ["Si", 0.1667, 0.6667, 0.1627], ["Si", 0.3333, 0.0, 0.1627], ["Si", 0.1667, 0.1667, 0.1627], ["Si", 0.3333, 0.5, 0.1627], ["Si", 0.5, 0.8333, 0.1627], ["Si", 0.5, 0.3333, 0.1627], ["Si", 0.6667, 0.6667, 0.1627], ["Si", 0.8333, 0.0, 0.1627], ["Si", 0.6667, 0.1667, 0.1627], ["Si", 0.8333, 0.5, 0.1627], ["Si", 0.0, 0.8333, 0.1627], ["Si", 0.0, 0.3333, 0.1627], ["C", 1.0, 0.5, 0.1762], ["C", 0.1667, 0.8333, 0.1762], ["C", 0.0, 0.0, 0.1762], ["C", 0.1667, 0.3333, 0.1762], ["C", 0.3333, 0.6667, 0.1762], ["C", 0.3333, 0.1667, 0.1762], ["C", 0.5, 0.5, 0.1762], ["C", 0.6667, 0.8333, 0.1762], ["C", 0.5, 1.0, 0.1762], ["C", 0.6667, 0.3333, 0.1762], ["C", 0.8333, 0.6667, 0.1762], ["C", 0.8333, 0.1667, 0.1762], ["Si", 1.0, 0.5, 0.217], ["Si", 0.1667, 0.8333, 0.217], ["Si", 0.0, 0.0, 0.217], ["Si", 0.1667, 0.3333, 0.217], ["Si", 0.3333, 0.6667, 0.217], ["Si", 0.3333, 0.1667, 0.217], ["Si", 0.5, 0.5, 0.217], ["Si", 0.6667, 0.8333, 0.217], ["Si", 0.5, 1.0, 0.217], ["Si", 0.6667, 0.3333, 0.217], ["Si", 0.8333, 0.6667, 0.217], ["Si", 0.8333, 0.1667, 0.217], ["C", 0.1667, 0.6667, 0.2305], ["C", 0.3333, 0.0, 0.2305], ["C", 0.1667, 0.1667, 0.2305], ["C", 0.3333, 0.5, 0.2305], ["C", 0.5, 0.8333, 0.2305], ["C", 0.5, 0.3333, 0.2305], ["C", 0.6667, 0.6667, 0.2305], ["C", 0.8333, 0.0, 0.2305], ["C", 0.6667, 0.1667, 0.2305], ["C", 0.8333, 0.5, 0.2305], ["C", 0.0, 0.8333, 0.2305], ["C", 0.0, 0.3333, 0.2305], ["H", 0.1667, 0.6667, 0.2536], ["H", 0.3333, 0.0, 0.2536], ["H", 0.1667, 0.1667, 0.2536], ["H", 0.3333, 0.5, 0.2536], ["H", 0.5, 0.8333, 0.2536], ["H", 0.5, 0.3333, 0.2536], ["H", 0.6667, 0.6667, 0.2536], ["H", 0.8333, 0.0, 0.2536], ["H", 0.6667, 0.1667, 0.2536], ["H", 0.8333, 0.5, 0.2536], ["H", 0.0, 0.8333, 0.2536], ["H", 0.0, 0.3333, 0.2536], ["O", 0.5894, 0.3193, 0.8319], ["Nd", 0.3101, 0.0436, 0.921], ["Si", 0.2167, 0.6727, 0.8234], ["O", 0.9838, 0.6871, 0.7497], ["Si", 0.3277, 0.3996, 0.942], ["O", 0.8558, 0.7067, 0.9645], ["O", 0.4736, 0.476, 0.9634], ["Nd", 0.9196, 0.355, 0.8272], ["O", 0.6572, 0.8233, 0.6226], ["O", 0.6638, 0.4937, 0.674], ["O", 0.2059, 0.8032, 0.9024], ["O", 0.4613, 0.7457, 0.6645], ["Nd", 0.9214, 0.6954, 0.7941], ["O", 0.1431, 0.8405, 0.9653], ["Si", 0.603, 0.4702, 0.8446], ["O", 0.8467, 0.4399, 0.7908], ["O", 0.9856, 0.932, 0.8406], ["Nd", 0.3014, 0.4617, 0.7896], ["O", 0.0695, 0.6703, 0.8343], ["O", 0.9962, 0.4974, 0.625], ["O", 0.7651, 0.6092, 0.8409], ["O", 0.8487, 0.1769, 0.9634], ["Nd", 0.1876, 0.201, 0.7263], ["Si", 0.5991, 0.9932, 0.8976], ["O", 0.5673, 0.9265, 0.8661], ["O", 0.7827, 0.0989, 0.8233], ["O", 0.4807, 0.3988, 0.7185], ["Nd", 0.7271, 0.8645, 0.8421], ["O", 0.6649, 0.3545, 0.6252], ["O", 0.2846, 0.7111, 0.7278], ["O", 0.0456, 0.314, 0.7956], ["Nd", 0.9945, 0.1444, 0.9212], ["O", 0.9354, 0.2142, 0.732], ["O", 0.4965, 0.6901, 0.7685], ["O", 0.3493, 0.2688, 0.7731], ["Si", 0.8849, 0.0841, 0.646], ["O", 0.3638, 0.5327, 0.9197], ["O", 0.3375, 0.0423, 0.7989], ["O", 0.0273, 0.9058, 0.9207], ["O", 0.2465, 0.442, 0.7413], ["Nd", 0.6127, 0.3241, 0.7705], ["O", 0.0892, 0.1819, 0.8705], ["O", 0.9988, 0.993, 0.9677], ["O", 0.2385, 0.0431, 0.8679], ["O", 0.365, 0.8272, 0.8257], ["O", 0.7162, 0.3756, 0.7221], ["Nd", 0.3073, 0.4191, 0.8714], ["Nd", 0.6718, 0.6079, 0.9171], ["O", 0.0807, 0.9818, 0.701], ["Nd", 0.455, 0.062, 0.8445], ["O", 0.33, 0.154, 0.9655], ["Nd", 0.4266, 0.8868, 0.7722], ["Si", 0.5876, 0.3633, 0.7], ["O", 0.2178, 0.5382, 0.841], ["O", 0.1745, 0.3444, 0.6269], ["O", 0.3595, 0.7029, 0.9661], ["Si", 0.6632, 0.4944, 0.6391], ["Si", 0.6579, 0.7077, 0.7662], ["O", 0.0111, 0.5964, 0.6948], ["Nd", 0.2724, 0.0562, 0.6637], ["Nd", 0.1713, 0.6487, 0.6566], ["O", 0.8593, 0.559, 0.908], ["Si", 0.1665, 0.3265, 0.6622], ["O", 0.2949, 0.8703, 0.6824], ["Nd", 0.8745, 0.0937, 0.776], ["Nd", 0.4398, 0.6132, 0.7113], ["O", 0.1869, 0.35, 0.9639], ["Nd", 0.1703, 0.6068, 0.9254], ["Si", 0.5785, 0.8759, 0.646], ["O", 0.6465, 0.8331, 0.9656], ["O", 0.3444, 0.1831, 0.6236], ["O", 0.5237, 0.5001, 0.6255], ["O", 0.341, 0.9782, 0.737], ["O", 0.4786, 0.5059, 0.8321], ["O", 0.5356, 0.1056, 0.8993], ["O", 0.5068, 0.8537, 0.9199], ["O", 0.0007, 0.5057, 0.9637], ["O", 0.9699, 0.014, 0.6278], ["Nd", 0.7973, 0.3264, 0.9272], ["O", 0.7323, 0.9871, 0.6647], ["O", 0.2028, 0.6355, 0.7891], ["Si", 0.0033, 0.854, 0.9533], ["O", 0.2064, 0.4713, 0.6797], ["O", 0.032, 0.3723, 0.9088], ["O", 0.2792, 0.2666, 0.9196], ["O", 0.994, 0.2017, 0.6689], ["Si", 0.3576, 0.8748, 0.7135], ["Si", 0.1272, 0.0811, 0.8502], ["O", 0.5493, 0.4435, 0.8793], ["O", 0.0925, 0.0401, 0.7742], ["O", 0.7655, 0.0867, 0.9068], ["O", 0.8342, 0.165, 0.6234], ["O", 0.7673, 0.7866, 0.8876], ["O", 0.521, 0.203, 0.6866], ["O", 0.5007, 0.9862, 0.9661], ["O", 0.2206, 0.1832, 0.8229], ["O", 0.7646, 0.8321, 0.7898], ["O", 0.6674, 0.3469, 0.9641], ["Nd", 0.7132, 0.145, 0.7098], ["O", 0.5274, 0.9122, 0.7155], ["Si", 0.2452, 0.1216, 0.7909], ["Si", 0.5097, 0.8468, 0.954], ["Nd", 0.9209, 0.7447, 0.7077], ["O", 0.6525, 0.113, 0.7628], ["O", 0.5171, 0.97, 0.6275], ["O", 0.6636, 0.565, 0.7769], ["O", 0.2609, 0.2653, 0.6766], ["Nd", 0.9898, 0.7538, 0.8754], ["Nd", 0.0497, 0.5079, 0.7372], ["O", 0.1707, 0.8432, 0.6271], ["O", 0.7078, 0.7452, 0.7329], ["O", 0.8069, 0.6413, 0.6266]]}, "structure_after_r2scan": {"lattice_angstrom": [[9.228, 5.328, 0.0], [-9.228, 5.328, 0.0], [0.0, 0.0, 46.421]], "sites_fractional": [["Si", 0.9983, 0.4965, 0.5915], ["Si", 0.1685, 0.8359, 0.5938], ["Si", 0.9923, 0.0013, 0.5926], ["Si", 0.165, 0.3306, 0.5922], ["Si", 0.3317, 0.6652, 0.583], ["Si", 0.3342, 0.1662, 0.5906], ["Si", 0.5042, 0.4974, 0.5909], ["Si", 0.6651, 0.8279, 0.5884], ["Si", 0.5006, 0.995, 0.5922], ["Si", 0.6653, 0.333, 0.5902], ["Si", 0.8312, 0.6614, 0.5917], ["Si", 0.8324, 0.167, 0.5887], ["C", 0.1652, 0.6672, 0.5774], ["C", 0.335, 0.9974, 0.578], ["C", 0.163, 0.1643, 0.5779], ["C", 0.3343, 0.4977, 0.5784], ["C", 0.4993, 0.8312, 0.5758], ["C", 0.4995, 0.3325, 0.5759], ["C", 0.6674, 0.6638, 0.5764], ["C", 0.8297, 0.9979, 0.576], ["C", 0.6636, 0.1646, 0.5776], ["C", 0.8339, 0.4986, 0.5767], ["C", 0.9983, 0.8338, 0.5801], ["C", 0.0016, 0.3328, 0.5768], ["Si", 0.1659, 0.6673, 0.536], ["Si", 0.3339, 0.9995, 0.5371], ["Si", 0.1648, 0.1655, 0.537], ["Si", 0.3335, 0.4986, 0.5359], ["Si", 0.4999, 0.8338, 0.5351], ["Si", 0.5004, 0.3334, 0.5361], ["Si", 0.6675, 0.6656, 0.5361], ["Si", 0.8336, 0.9996, 0.536], ["Si", 0.6652, 0.1665, 0.5365], ["Si", 0.8332, 0.4996, 0.5365], ["Si", 0.9998, 0.8339, 0.5376], ["Si", 0.0002, 0.3329, 0.5365], ["C", 0.1667, 0.5, 0.5227], ["C", 0.3333, 0.8333, 0.5227], ["C", 0.1667, 1.0, 0.5227], ["C", 0.3333, 0.3333, 0.5227], ["C", 0.5, 0.6667, 0.5227], ["C", 0.5, 0.1667, 0.5227], ["C", 0.6667, 0.5, 0.5227], ["C", 0.8333, 0.8333, 0.5227], ["C", 0.6667, 1.0, 0.5227], ["C", 0.8333, 0.3333, 0.5227], ["C", 0.0, 0.6667, 0.5227], ["C", 0.0, 0.1667, 0.5227], ["Si", 0.1667, 0.5, 0.4819], ["Si", 0.3333, 0.8333, 0.4819], ["Si", 0.1667, 1.0, 0.4819], ["Si", 0.3333, 0.3333, 0.4819], ["Si", 0.5, 0.6667, 0.4819], ["Si", 0.5, 0.1667, 0.4819], ["Si", 0.6667, 0.5, 0.4819], ["Si", 0.8333, 0.8333, 0.4819], ["Si", 0.6667, 1.0, 0.4819], ["Si", 0.8333, 0.3333, 0.4819], ["Si", 0.0, 0.6667, 0.4819], ["Si", 0.0, 0.1667, 0.4819], ["C", 0.1667, 0.6667, 0.4683], ["C", 0.3333, 0.0, 0.4683], ["C", 0.1667, 0.1667, 0.4683], ["C", 0.3333, 0.5, 0.4683], ["C", 0.5, 0.8333, 0.4683], ["C", 0.5, 0.3333, 0.4683], ["C", 0.6667, 0.6667, 0.4683], ["C", 0.8333, 0.0, 0.4683], ["C", 0.6667, 0.1667, 0.4683], ["C", 0.8333, 0.5, 0.4683], ["C", 0.0, 0.8333, 0.4683], ["C", 0.0, 0.3333, 0.4683], ["Si", 0.1667, 0.6667, 0.4276], ["Si", 0.3333, 0.0, 0.4276], ["Si", 0.1667, 0.1667, 0.4276], ["Si", 0.3333, 0.5, 0.4276], ["Si", 0.5, 0.8333, 0.4276], ["Si", 0.5, 0.3333, 0.4276], ["Si", 0.6667, 0.6667, 0.4276], ["Si", 0.8333, 0.0, 0.4276], ["Si", 0.6667, 0.1667, 0.4276], ["Si", 0.8333, 0.5, 0.4276], ["Si", 0.0, 0.8333, 0.4276], ["Si", 0.0, 0.3333, 0.4276], ["C", 1.0, 0.5, 0.4142], ["C", 0.1667, 0.8333, 0.4142], ["C", 0.0, 0.0, 0.4142], ["C", 0.1667, 0.3333, 0.4142], ["C", 0.3333, 0.6667, 0.4142], ["C", 0.3333, 0.1667, 0.4142], ["C", 0.5, 0.5, 0.4142], ["C", 0.6667, 0.8333, 0.4142], ["C", 0.5, 1.0, 0.4142], ["C", 0.6667, 0.3333, 0.4142], ["C", 0.8333, 0.6667, 0.4142], ["C", 0.8333, 0.1667, 0.4142], ["Si", 1.0, 0.5, 0.3734], ["Si", 0.1667, 0.8333, 0.3734], ["Si", 0.0, 0.0, 0.3734], ["Si", 0.1667, 0.3333, 0.3734], ["Si", 0.3333, 0.6667, 0.3734], ["Si", 0.3333, 0.1667, 0.3734], ["Si", 0.5, 0.5, 0.3734], ["Si", 0.6667, 0.8333, 0.3734], ["Si", 0.5, 1.0, 0.3734], ["Si", 0.6667, 0.3333, 0.3734], ["Si", 0.8333, 0.6667, 0.3734], ["Si", 0.8333, 0.1667, 0.3734], ["C", 0.1667, 0.6667, 0.3598], ["C", 0.3333, 0.0, 0.3598], ["C", 0.1667, 0.1667, 0.3598], ["C", 0.3333, 0.5, 0.3598], ["C", 0.5, 0.8333, 0.3598], ["C", 0.5, 0.3333, 0.3598], ["C", 0.6667, 0.6667, 0.3598], ["C", 0.8333, 0.0, 0.3598], ["C", 0.6667, 0.1667, 0.3598], ["C", 0.8333, 0.5, 0.3598], ["C", 0.0, 0.8333, 0.3598], ["C", 0.0, 0.3333, 0.3598], ["H", 0.1667, 0.6667, 0.3367], ["H", 0.3333, 0.0, 0.3367], ["H", 0.1667, 0.1667, 0.3367], ["H", 0.3333, 0.5, 0.3367], ["H", 0.5, 0.8333, 0.3367], ["H", 0.5, 0.3333, 0.3367], ["H", 0.6667, 0.6667, 0.3367], ["H", 0.8333, 0.0, 0.3367], ["H", 0.6667, 0.1667, 0.3367], ["H", 0.8333, 0.5, 0.3367], ["H", 0.0, 0.8333, 0.3367], ["H", 0.0, 0.3333, 0.3367], ["Si", 0.9996, 0.5005, 0.9979], ["Si", 0.1651, 0.836, 0.0009], ["Si", 0.9996, 0.0032, 0.0025], ["Si", 0.1675, 0.3356, 0.9997], ["Si", 0.3362, 0.6716, 0.0014], ["Si", 0.3338, 0.1645, 0.9988], ["Si", 0.4947, 0.4925, 0.9988], ["Si", 0.6666, 0.8343, 0.0011], ["Si", 0.5014, 0.0028, 0.0012], ["Si", 0.6658, 0.3357, 0.9981], ["Si", 0.8346, 0.6693, 0.9999], ["Si", 0.8369, 0.1699, 0.9978], ["C", 0.1667, 0.6684, 0.0125], ["C", 0.3333, 0.9992, 0.0137], ["C", 0.168, 0.1695, 0.0134], ["C", 0.3341, 0.5024, 0.0129], ["C", 0.5018, 0.8357, 0.0148], ["C", 0.4989, 0.3323, 0.0132], ["C", 0.664, 0.6638, 0.0117], ["C", 0.832, 0.0012, 0.0136], ["C", 0.6689, 0.1696, 0.0124], ["C", 0.8344, 0.5026, 0.0124], ["C", 0.9991, 0.8347, 0.0147], ["C", 0.0017, 0.3357, 0.0127], ["Si", 0.1663, 0.6666, 0.0539], ["Si", 0.3334, 1.0, 0.0543], ["Si", 0.1672, 0.1676, 0.0541], ["Si", 0.3333, 0.5, 0.0541], ["Si", 0.5004, 0.8339, 0.0549], ["Si", 0.4998, 0.333, 0.0538], ["Si", 0.6658, 0.6652, 0.0538], ["Si", 0.8327, 0.0006, 0.0543], ["Si", 0.6674, 0.1675, 0.0535], ["Si", 0.8335, 0.5003, 0.0535], ["Si", 0.9997, 0.833, 0.0549], ["Si", 0.0, 0.3336, 0.0536], ["C", 0.1667, 0.5, 0.0677], ["C", 0.3333, 0.8333, 0.0677], ["C", 0.1667, 1.0, 0.0677], ["C", 0.3333, 0.3333, 0.0677], ["C", 0.5, 0.6667, 0.0677], ["C", 0.5, 0.1667, 0.0677], ["C", 0.6667, 0.5, 0.0677], ["C", 0.8333, 0.8333, 0.0677], ["C", 0.6667, 1.0, 0.0677], ["C", 0.8333, 0.3333, 0.0677], ["C", 0.0, 0.6667, 0.0677], ["C", 0.0, 0.1667, 0.0677], ["Si", 0.1667, 0.5, 0.1085], ["Si", 0.3333, 0.8333, 0.1085], ["Si", 0.1667, 1.0, 0.1085], ["Si", 0.3333, 0.3333, 0.1085], ["Si", 0.5, 0.6667, 0.1085], ["Si", 0.5, 0.1667, 0.1085], ["Si", 0.6667, 0.5, 0.1085], ["Si", 0.8333, 0.8333, 0.1085], ["Si", 0.6667, 1.0, 0.1085], ["Si", 0.8333, 0.3333, 0.1085], ["Si", 0.0, 0.6667, 0.1085], ["Si", 0.0, 0.1667, 0.1085], ["C", 0.1667, 0.6667, 0.1221], ["C", 0.3333, 0.0, 0.1221], ["C", 0.1667, 0.1667, 0.1221], ["C", 0.3333, 0.5, 0.1221], ["C", 0.5, 0.8333, 0.1221], ["C", 0.5, 0.3333, 0.1221], ["C", 0.6667, 0.6667, 0.1221], ["C", 0.8333, 0.0, 0.1221], ["C", 0.6667, 0.1667, 0.1221], ["C", 0.8333, 0.5, 0.1221], ["C", 0.0, 0.8333, 0.1221], ["C", 0.0, 0.3333, 0.1221], ["Si", 0.1667, 0.6667, 0.1627], ["Si", 0.3333, 0.0, 0.1627], ["Si", 0.1667, 0.1667, 0.1627], ["Si", 0.3333, 0.5, 0.1627], ["Si", 0.5, 0.8333, 0.1627], ["Si", 0.5, 0.3333, 0.1627], ["Si", 0.6667, 0.6667, 0.1627], ["Si", 0.8333, 0.0, 0.1627], ["Si", 0.6667, 0.1667, 0.1627], ["Si", 0.8333, 0.5, 0.1627], ["Si", 0.0, 0.8333, 0.1627], ["Si", 0.0, 0.3333, 0.1627], ["C", 1.0, 0.5, 0.1762], ["C", 0.1667, 0.8333, 0.1762], ["C", 0.0, 0.0, 0.1762], ["C", 0.1667, 0.3333, 0.1762], ["C", 0.3333, 0.6667, 0.1762], ["C", 0.3333, 0.1667, 0.1762], ["C", 0.5, 0.5, 0.1762], ["C", 0.6667, 0.8333, 0.1762], ["C", 0.5, 1.0, 0.1762], ["C", 0.6667, 0.3333, 0.1762], ["C", 0.8333, 0.6667, 0.1762], ["C", 0.8333, 0.1667, 0.1762], ["Si", 1.0, 0.5, 0.217], ["Si", 0.1667, 0.8333, 0.217], ["Si", 0.0, 0.0, 0.217], ["Si", 0.1667, 0.3333, 0.217], ["Si", 0.3333, 0.6667, 0.217], ["Si", 0.3333, 0.1667, 0.217], ["Si", 0.5, 0.5, 0.217], ["Si", 0.6667, 0.8333, 0.217], ["Si", 0.5, 1.0, 0.217], ["Si", 0.6667, 0.3333, 0.217], ["Si", 0.8333, 0.6667, 0.217], ["Si", 0.8333, 0.1667, 0.217], ["C", 0.1667, 0.6667, 0.2305], ["C", 0.3333, 0.0, 0.2305], ["C", 0.1667, 0.1667, 0.2305], ["C", 0.3333, 0.5, 0.2305], ["C", 0.5, 0.8333, 0.2305], ["C", 0.5, 0.3333, 0.2305], ["C", 0.6667, 0.6667, 0.2305], ["C", 0.8333, 0.0, 0.2305], ["C", 0.6667, 0.1667, 0.2305], ["C", 0.8333, 0.5, 0.2305], ["C", 0.0, 0.8333, 0.2305], ["C", 0.0, 0.3333, 0.2305], ["H", 0.1667, 0.6667, 0.2536], ["H", 0.3333, 0.0, 0.2536], ["H", 0.1667, 0.1667, 0.2536], ["H", 0.3333, 0.5, 0.2536], ["H", 0.5, 0.8333, 0.2536], ["H", 0.5, 0.3333, 0.2536], ["H", 0.6667, 0.6667, 0.2536], ["H", 0.8333, 0.0, 0.2536], ["H", 0.6667, 0.1667, 0.2536], ["H", 0.8333, 0.5, 0.2536], ["H", 0.0, 0.8333, 0.2536], ["H", 0.0, 0.3333, 0.2536], ["O", 0.5747, 0.2965, 0.8328], ["Nd", 0.2994, 0.0289, 0.9208], ["Si", 0.2136, 0.6569, 0.8256], ["O", 0.9953, 0.6824, 0.7561], ["Si", 0.3238, 0.3863, 0.9417], ["O", 0.8524, 0.7027, 0.9637], ["O", 0.4722, 0.4707, 0.9627], ["Nd", 0.9401, 0.3388, 0.827], ["O", 0.6511, 0.8194, 0.623], ["O", 0.6632, 0.4806, 0.6749], ["O", 0.1917, 0.7829, 0.9043], ["O", 0.4532, 0.7415, 0.6642], ["Nd", 0.9045, 0.6661, 0.799], ["O", 0.1417, 0.8416, 0.9649], ["Si", 0.5887, 0.4472, 0.846], ["O", 0.8471, 0.4225, 0.7936], ["O", 0.9829, 0.9081, 0.8421], ["Nd", 0.3107, 0.4552, 0.7894], ["O", 0.0659, 0.6558, 0.8365], ["O", 0.0081, 0.5021, 0.6254], ["O", 0.7514, 0.5865, 0.8432], ["O", 0.8521, 0.1742, 0.9633], ["Nd", 0.2221, 0.2048, 0.727], ["Si", 0.5989, 0.9923, 0.897], ["O", 0.5834, 0.9367, 0.8648], ["O", 0.8171, 0.0906, 0.824], ["O", 0.4686, 0.4002, 0.7165], ["Nd", 0.7378, 0.8618, 0.8425], ["O", 0.6653, 0.3497, 0.6254], ["O", 0.2758, 0.7004, 0.7303], ["O", 0.06, 0.3064, 0.7931], ["Nd", 0.9891, 0.1355, 0.9216], ["O", 0.9117, 0.2202, 0.7353], ["O", 0.4986, 0.681, 0.769], ["O", 0.3598, 0.2615, 0.7752], ["Si", 0.8805, 0.0854, 0.6467], ["O", 0.3604, 0.5182, 0.9187], ["O", 0.3289, 0.0241, 0.7998], ["O", 0.0258, 0.9018, 0.9199], ["O", 0.245, 0.4298, 0.7415], ["Nd", 0.6127, 0.3046, 0.7758], ["O", 0.0813, 0.1611, 0.8717], ["O", 0.9948, 0.9892, 0.9669], ["O", 0.2356, 0.0278, 0.8694], ["O", 0.361, 0.8127, 0.8276], ["O", 0.687, 0.3533, 0.7261], ["Nd", 0.2963, 0.3945, 0.8718], ["Nd", 0.6605, 0.5886, 0.9163], ["O", 0.0945, 0.9783, 0.7027], ["Nd", 0.441, 0.0451, 0.8456], ["O", 0.3309, 0.1528, 0.9648], ["Nd", 0.4145, 0.8681, 0.7739], ["Si", 0.5763, 0.355, 0.7012], ["O", 0.2095, 0.5183, 0.8432], ["O", 0.1758, 0.34, 0.6271], ["O", 0.3592, 0.6982, 0.9652], ["Si", 0.6632, 0.4881, 0.6401], ["Si", 0.6596, 0.6948, 0.7675], ["O", 0.9997, 0.5821, 0.6995], ["Nd", 0.2697, 0.0449, 0.6646], ["Nd", 0.1512, 0.6361, 0.6624], ["O", 0.8427, 0.54, 0.908], ["Si", 0.167, 0.3214, 0.6625], ["O", 0.29, 0.8605, 0.6845], ["Nd", 0.8852, 0.0852, 0.7759], ["Nd", 0.4344, 0.6129, 0.7128], ["O", 0.1852, 0.345, 0.9637], ["Nd", 0.1772, 0.5933, 0.9259], ["Si", 0.5739, 0.8734, 0.6466], ["O", 0.6462, 0.8325, 0.9652], ["O", 0.3405, 0.1727, 0.6242], ["O", 0.5247, 0.4958, 0.6261], ["O", 0.3485, 0.9758, 0.7384], ["O", 0.4625, 0.4784, 0.8329], ["O", 0.5191, 0.09, 0.8988], ["O", 0.5071, 0.8477, 0.9188], ["O", 0.0039, 0.5035, 0.963], ["O", 0.9635, 0.0123, 0.6282], ["Nd", 0.8056, 0.3249, 0.9286], ["O", 0.7265, 0.9876, 0.6649], ["O", 0.2048, 0.6173, 0.7914], ["Si", 0.9994, 0.8497, 0.9525], ["O", 0.217, 0.4724, 0.6786], ["O", 0.0324, 0.3639, 0.9095], ["O", 0.2672, 0.2504, 0.9196], ["O", 0.9922, 0.2046, 0.6688], ["Si", 0.3533, 0.8637, 0.7156], ["Si", 0.1214, 0.0612, 0.8515], ["O", 0.5329, 0.4216, 0.8805], ["O", 0.0984, 0.0456, 0.7726], ["O", 0.7624, 0.0919, 0.9079], ["O", 0.8319, 0.1649, 0.6234], ["O", 0.7648, 0.7753, 0.8886], ["O", 0.5027, 0.193, 0.6879], ["O", 0.4982, 0.9812, 0.9653], ["O", 0.2117, 0.1631, 0.824], ["O", 0.7676, 0.8192, 0.7913], ["O", 0.6679, 0.3434, 0.9637], ["Nd", 0.6904, 0.1336, 0.7159], ["O", 0.5203, 0.891, 0.7172], ["Si", 0.2447, 0.1118, 0.7916], ["Si", 0.5091, 0.8434, 0.953], ["Nd", 0.9378, 0.7491, 0.7156], ["O", 0.6382, 0.0908, 0.7675], ["O", 0.5136, 0.9662, 0.6271], ["O", 0.66, 0.5491, 0.7785], ["O", 0.2521, 0.2494, 0.6764], ["Nd", 0.9793, 0.7338, 0.8774], ["Nd", 0.0459, 0.4924, 0.7429], ["O", 0.1748, 0.8344, 0.6283], ["O", 0.714, 0.7337, 0.7343], ["O", 0.8055, 0.6353, 0.6271]]}, "definitions": "The barrier for holes is the channel's valence edge less the insulator's, and that for electrons is the insulator's conduction edge less the channel's. By our own rule, the glass's valence edge passes over one filled level for every 20 anions, which in oxides usually puts it 0.2 to 0.7 eV under the highest, and with nitrogen can put it further. Its conduction edge passes over up to as many empty levels that are spread over fewer than ten atoms.", "run_times": ["r²SCAN and HSE06 on the channel's crystal in our DFT code (8 atoms): 8 s on 16 vCPUs (Intel Xeon).", "melt, quench and vibrations of the glass with PET-MAD, 6 runs (100 atoms): 1,886 to 2,344 s each on 4 vCPUs (AMD EPYC).", "r²SCAN relaxation of the glass in our DFT code, 6 runs (100 atoms): 106 to 655 s each on 16 vCPUs (AMD EPYC, Intel Xeon).", "levels of the glass in our DFT code, once with HSE06 and twice with dielectric-dependent PBE0, 6 runs (100 atoms): 160 to 350 s each on 16 vCPUs (AMD EPYC, Intel Xeon).", "melt and quench of the insulator on the channel with PET-MAD, 10 runs (280 atoms): 775 to 2,357 s each on 16 vCPUs (AMD EPYC, Intel Xeon).", "r²SCAN relaxation of the stack in our DFT code, 10 runs (376 atoms): 218 to 390 s each on 16 vCPUs (AMD EPYC, Intel Xeon)."]}